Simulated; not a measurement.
{"material": "amorphous SiO₂/largely crystalline HfO₂ with an oxide layer of 50% Al and 50% Y", "family": "dipole layers between amorphous silica and largely crystalline hafnia", "design": {"dopant": "Y", "codopant": "Al", "share": 50}, "added_cations_1e14_per_cm2": {"Al": 3.63, "Y": 3.63}, "method": "Learned potentials made this structure. NEP89 quenched the two films, and PET-MAD relaxed them, and then, with every mass set to 25 u, melted the middle of the stack at 5000 K, held it at 3200 K for 4.5 ps, cooled it to 1400 K in 9 ps and then to 100 K, and relaxed it. r²SCAN at 500 eV (PAW, Γ point, dipole correction) then relaxed it for up to 12 steps, towards 0.12 eV/Å. Atoms tagged 0 stayed where the potentials put them, and those tagged 2 moved as one body. The undoped stacks' and crystalline oxides' values were calculated beforehand in the DFT code, with the same PAW files. A threshold shift is the vacuum step of a blank, which is the same stack with a layer of HfO₂, less this stack's.", "check_against_measurements": "This method missed its check: for six elements, differences between mean shifts were 0.32 V off, where 0.25 was allowed and predicting no change gives 0.44. That supports a large change's direction, and not its size. The other quantities are unchecked. Measured with Al alone, in other stacks: +40 mV for each 10¹⁴/cm² (Suarez-Segovia et al., IEEE Electron Device Letters), and +0.12 V for 0.56 nm of its oxide (Zheng et al., IEEE Transactions on Electron Devices, 2022). Measured with Y alone, in other stacks: −0.14 V for 0.1 nm of its oxide, and −0.22 V for 0.7 nm (Zheng et al., IEEE Transactions on Electron Devices, 2022).", "limits": "There is no silicon channel, gate metal or fixed charge, and the layer was put at the interface by hand. The potentials have no explicit long-range electrostatics. PET-MAD's energies favour large dipoles more than r²SCAN's do, so it probably exaggerates differences between layers. The slab's free faces can set its gap. The melt's height is fixed by an assumed volume for each oxide, which the added thickness mostly repeats.", "note": "This is one small glass. Its step scatters from glass to glass by 0.6 to 1.2 V, depending on the layer, so only the mean of many is a prediction. A state's shares are as the DFT code divides it among the atoms, and another division would give other shares.", "zero_of_the_shifts": "The blank only adds HfO₂ to HfO₂, which should shift nothing, yet its vacuum step lies 0.26 ± 0.05 V from that of the stack with no layer, for an unknown cause. So the zero of these shifts is unsure by about that much, and those from the blank were mostly more negative than the measured ones. This layer's mean shift is negative from the blank and positive from the stack with no layer, so the calculation doesn't show which way it moves a threshold.", "threshold_shift_of_all_cells_V": {"mean": -0.181, "standard_error": 0.07, "cells": 128, "mean_from_the_stack_with_no_layer": 0.084}, "r2SCAN": {"vacuum_step_hafnia_less_silica_eV": 0.23, "slab_gap_eV": 2.223, "highest_filled_state_shares": {"O": 0.93, "Si": 0.01, "Hf": 0.03, "Al": 0.01, "Y": 0.01}, "lowest_empty_state_shares": {"O": 0.46, "Si": 0.54, "Hf": 0.0, "Al": 0.0, "Y": 0.0}, "threshold_shift_V": -1.401, "largest_force_left_eV_per_angstrom": 0.09, "dopants": {"Al": {"effective_coordination_number": 3.95, "oxygen_bond_angstrom": 1.78, "share_of_its_oxygens_on_Si": 0.31, "share_of_its_oxygens_on_Hf": 0.62}, "Y": {"effective_coordination_number": 5.03, "oxygen_bond_angstrom": 2.257, "share_of_its_oxygens_on_Si": 0.42, "share_of_its_oxygens_on_Hf": 0.53}}, "Si_O_Si_bridges": 42, "oxygens_on_one_Si": 11, "O_O_bonds": 0}, "structure_from_the_learned_potentials": {"cell_angstrom": [10.5, 10.5, 29.0], "elements": "O O O O O Si Si O O O O O O O Si O O Si O O O Si Si Si Si O O Si O O O Si O Si O O O O O O O Si O O O Si O Si O O Si Si O O Si O Si O O Si Si O O O Si O Si O O Si O Si Hf Hf Hf Hf Hf O O O O Hf O O Hf O Hf Hf Hf O O O O Hf O Hf O O O O O O O O O O O O O O O Hf Hf O Hf O Hf O O O Hf O Hf O O O O Hf O Hf O Hf Hf Hf O O O O O O O O O Hf O O O Al Al O Y O O O O O Y Al O O Y Al O Y", "tags": "11101111001111100001111010001011000001101101100001000001001011000110000121212121212221212211122211122221221121121221221211112211111121221221221111111111111111111111", "positions_angstrom": [[2.819, 0.705, 13.33], [2.23, 7.877, 10.86], [2.32, 4.528, 10.126], [6.349, 4.383, 5.924], [7.037, 8.966, 9.461], [3.782, 5.023, 13.375], [3.092, 3.347, 10.948], [5.19, 5.76, 13.942], [3.03, 7.819, 6.276], [0.044, 4.913, 8.654], [1.95, 2.333, 11.472], [9.259, 4.003, 14.395], [7.384, 9.901, 12.058], [7.421, 4.97, 11.413], [1.782, 7.323, 12.379], [4.617, 9.996, 6.444], [5.6, 1.878, 5.93], [1.66, 4.864, 8.71], [2.139, 3.711, 7.678], [4.01, 4.088, 12.048], [8.129, 7.413, 11.226], [7.739, 3.41, 11.009], [2.546, 9.005, 9.737], [7.954, 4.515, 6.188], [6.852, 6.412, 10.989], [3.749, 8.804, 8.625], [10.024, 2.492, 7.609], [2.183, 3.877, 6.057], [6.562, 2.804, 10.105], [4.959, 3.397, 8.003], [0.586, 0.151, 12.104], [8.04, 2.947, 14.057], [3.728, 3.622, 5.627], [8.817, 10.15, 6.324], [9.662, 0.844, 5.592], [1.021, 2.878, 5.462], [1.15, 9.013, 8.622], [7.91, 2.702, 12.419], [6.414, 6.425, 9.428], [2.187, 6.271, 8.115], [8.529, 1.484, 14.61], [5.72, 7.257, 13.528], [5.723, 0.973, 8.402], [9.46, 9.433, 10.448], [2.654, 10.404, 10.558], [6.803, 7.678, 8.475], [1.872, 5.429, 5.649], [10.202, 9.527, 9.106], [5.679, 7.827, 7.306], [5.676, 7.07, 11.877], [5.149, 3.364, 6.375], [10.038, 2.383, 5.982], [9.385, 9.998, 7.825], [8.171, 4.303, 7.803], [5.798, 0.552, 6.82], [4.032, 2.348, 10.087], [9.48, 3.697, 8.551], [8.848, 3.365, 5.442], [6.691, 3.404, 14.783], [4.233, 8.568, 7.111], [7.881, 9.001, 10.885], [9.068, 3.264, 10.053], [7.244, 10.468, 6.441], [8.555, 5.945, 5.671], [9.135, 7.288, 6.391], [3.062, 9.941, 15.922], [5.343, 2.359, 9.174], [8.223, 7.359, 7.75], [0.26, 7.228, 6.568], [1.817, 6.752, 6.604], [8.934, 8.699, 5.589], [2.061, 0.766, 11.895], [0.93, 1.273, 23.122], [5.064, 4.734, 19.306], [3.524, 3.023, 22.037], [10.488, 8.206, 19.419], [8.772, 6.523, 22.014], [3.734, 3.124, 19.829], [2.408, 4.772, 21.742], [6.324, 6.401, 19.916], [7.653, 4.774, 21.729], [2.31, 2.943, 17.959], [4.895, 3.027, 23.511], [7.337, 10.017, 23.547], [6.189, 1.271, 23.133], [9.008, 10.057, 19.669], [3.525, 6.525, 22.034], [7.586, 2.83, 18.416], [8.77, 10.023, 22.013], [2.081, 3.02, 23.558], [9.547, 8.929, 14.083], [9.831, 6.858, 15.737], [1.132, 1.073, 17.826], [6.189, 4.773, 23.131], [10.139, 3.022, 23.489], [0.934, 4.77, 23.124], [7.229, 7.488, 14.041], [6.762, 0.833, 18.569], [2.097, 2.331, 15.91], [4.934, 1.279, 21.552], [4.935, 8.273, 21.55], [7.338, 6.523, 23.545], [2.08, 6.523, 23.551], [3.651, 8.272, 18.046], [7.654, 8.272, 21.726], [10.181, 1.276, 21.532], [6.357, 3.141, 20.018], [9.039, 2.947, 19.925], [10.182, 8.277, 21.534], [9.088, 6.509, 19.921], [2.789, 7.026, 15.828], [6.191, 8.27, 23.129], [7.598, 6.611, 18.402], [7.337, 3.024, 23.547], [0.933, 8.274, 23.122], [3.753, 6.427, 19.792], [3.522, 10.026, 22.034], [4.893, 10.026, 23.506], [8.459, 4.711, 18.105], [2.079, 10.023, 23.555], [2.569, 10.062, 18.144], [1.077, 8.574, 17.538], [5.05, 1.521, 19.426], [4.089, 10.039, 19.832], [10.14, 6.524, 23.488], [4.894, 6.524, 23.51], [0.972, 6.396, 19.038], [5.018, 8.081, 19.508], [1.175, 9.915, 19.716], [2.555, 6.617, 17.714], [3.41, 4.743, 17.737], [10.261, 4.634, 19.239], [8.771, 3.024, 22.014], [10.386, 1.24, 19.395], [2.406, 1.275, 21.739], [10.182, 4.771, 21.536], [5.664, 3.218, 17.74], [2.409, 8.276, 21.741], [4.932, 4.778, 21.551], [1.058, 2.981, 19.628], [10.138, 10.029, 23.488], [7.653, 1.272, 21.736], [9.073, 8.107, 17.987], [9.992, 8.696, 16.206], [0.3, 6.778, 12.437], [1.89, 8.554, 13.546], [5.918, 5.859, 17.52], [0.49, 9.775, 13.58], [3.211, 8.458, 14.928], [2.884, 6.266, 12.863], [5.171, 4.413, 15.917], [3.656, 1.292, 17.986], [6.649, 8.577, 18.488], [8.24, 9.786, 16.421], [3.421, 4.18, 14.643], [0.652, 0.202, 15.072], [10.345, 2.376, 15.931], [7.825, 9.903, 18.2], [4.783, 8.428, 14.111], [9.158, 1.711, 17.716], [7.638, 9.944, 14.256], [2.375, 0.83, 15.059], [0.6, 4.036, 17.431], [9.203, 6.327, 13.826]]}, "structure_after_r2SCAN": {"cell_angstrom": [10.5, 10.5, 29.0], "elements": "O O O O O Si Si O O O O O O O Si O O Si O O O Si Si Si Si O O Si O O O Si O Si O O O O O O O Si O O O Si O Si O O Si Si O O Si O Si O O Si Si O O O Si O Si O O Si O Si Hf Hf Hf Hf Hf O O O O Hf O O Hf O Hf Hf Hf O O O O Hf O Hf O O O O O O O O O O O O O O O Hf Hf O Hf O Hf O O O Hf O Hf O O O O Hf O Hf O Hf Hf Hf O O O O O O O O O Hf O O O Al Al O Y O O O O O Y Al O O Y Al O Y", "tags": "11101111001111100001111010001011000001101101100001000001001011000110000121212121212221212211122211122221221121121221221211112211111121221221221111111111111111111111", "positions_angstrom": [[2.883, 0.428, 13.248], [2.234, 7.726, 10.743], [2.251, 4.419, 10.125], [6.349, 4.383, 5.924], [6.982, 8.96, 9.443], [3.766, 4.777, 13.227], [3.038, 3.197, 10.88], [5.178, 5.43, 13.842], [3.03, 7.819, 6.276], [0.044, 4.913, 8.654], [1.943, 2.185, 11.49], [9.252, 3.658, 14.214], [7.288, 9.792, 12.019], [7.53, 4.885, 11.383], [1.772, 7.05, 12.203], [4.617, 9.996, 6.444], [5.6, 1.878, 5.93], [1.66, 4.864, 8.71], [2.139, 3.711, 7.678], [4.075, 3.896, 11.883], [8.113, 7.345, 11.133], [7.728, 3.307, 10.957], [2.537, 8.926, 9.711], [7.954, 4.515, 6.188], [6.878, 6.295, 10.918], [3.749, 8.804, 8.625], [10.024, 2.492, 7.609], [2.183, 3.877, 6.057], [6.477, 2.834, 10.088], [4.959, 3.397, 8.003], [0.607, -0.033, 12.019], [8.037, 2.603, 13.913], [3.728, 3.622, 5.627], [8.817, 10.15, 6.324], [9.662, 0.844, 5.592], [1.021, 2.878, 5.462], [1.15, 9.013, 8.622], [7.88, 2.457, 12.273], [6.439, 6.364, 9.361], [2.187, 6.271, 8.115], [8.539, 1.138, 14.434], [5.725, 6.924, 13.461], [5.723, 0.973, 8.402], [9.401, 9.386, 10.407], [2.691, 10.3, 10.53], [6.803, 7.678, 8.475], [1.872, 5.429, 5.649], [10.202, 9.527, 9.106], [5.679, 7.827, 7.306], [5.658, 6.831, 11.806], [5.149, 3.364, 6.375], [10.038, 2.383, 5.982], [9.385, 9.998, 7.825], [8.171, 4.303, 7.803], [5.798, 0.552, 6.82], [3.914, 2.214, 9.943], [9.48, 3.697, 8.551], [8.848, 3.365, 5.442], [6.666, 3.01, 14.615], [4.233, 8.568, 7.111], [7.842, 8.935, 10.851], [9.054, 3.174, 10.008], [7.244, 10.468, 6.441], [8.555, 5.945, 5.671], [9.135, 7.288, 6.391], [3.032, 9.474, 15.759], [5.292, 2.334, 9.157], [8.223, 7.359, 7.75], [0.26, 7.228, 6.568], [1.817, 6.752, 6.604], [8.934, 8.699, 5.589], [2.084, 0.6, 11.867], [0.917, 0.693, 22.848], [5.073, 4.175, 19.065], [3.511, 2.443, 21.763], [10.465, 7.667, 19.154], [8.76, 5.943, 21.74], [3.734, 2.557, 19.563], [2.395, 4.192, 21.467], [6.325, 5.83, 19.661], [7.64, 4.194, 21.455], [2.344, 2.403, 17.796], [4.882, 2.447, 23.236], [7.324, 9.438, 23.273], [6.176, 0.692, 22.859], [9.005, 9.484, 19.384], [3.512, 5.945, 21.76], [7.588, 2.288, 18.134], [8.758, 9.443, 21.739], [2.068, 2.441, 23.284], [9.516, 8.601, 13.863], [9.94, 6.422, 15.407], [1.174, 0.563, 17.606], [6.177, 4.193, 22.856], [10.126, 2.443, 23.215], [0.921, 4.191, 22.85], [7.245, 7.135, 13.921], [6.788, 0.282, 18.312], [2.18, 1.926, 15.747], [4.921, 0.699, 21.277], [4.922, 7.693, 21.276], [7.325, 5.943, 23.27], [2.067, 5.944, 23.276], [3.628, 7.708, 17.794], [7.641, 7.692, 21.452], [10.168, 0.696, 21.258], [6.362, 2.577, 19.748], [9.016, 2.388, 19.651], [10.169, 7.697, 21.26], [9.076, 5.945, 19.644], [2.751, 6.538, 15.588], [6.178, 7.691, 22.854], [7.587, 6.052, 18.144], [7.325, 2.444, 23.272], [0.92, 7.694, 22.847], [3.743, 5.854, 19.52], [3.51, 9.446, 21.759], [4.881, 9.446, 23.231], [8.455, 4.166, 17.822], [2.066, 9.444, 23.28], [2.573, 9.519, 17.94], [1.057, 8.072, 17.296], [5.074, 0.954, 19.171], [4.102, 9.467, 19.565], [10.127, 5.944, 23.214], [4.881, 5.945, 23.236], [0.966, 5.871, 18.797], [5.003, 7.503, 19.242], [1.161, 9.364, 19.483], [2.528, 6.052, 17.469], [3.423, 4.204, 17.485], [10.242, 4.102, 18.999], [8.758, 2.444, 21.74], [10.384, 0.707, 19.134], [2.393, 0.696, 21.465], [10.169, 4.192, 21.262], [5.652, 2.664, 17.485], [2.396, 7.697, 21.466], [4.919, 4.198, 21.277], [1.037, 2.441, 19.407], [10.125, 9.449, 23.213], [7.64, 0.693, 21.461], [9.064, 7.526, 17.689], [10.002, 8.227, 15.974], [0.319, 6.435, 12.156], [1.839, 8.239, 13.398], [5.893, 5.328, 17.27], [0.451, 9.471, 13.414], [3.168, 8.011, 14.772], [2.923, 6.041, 12.672], [5.074, 3.911, 15.727], [3.684, 0.739, 17.745], [6.639, 8.018, 18.239], [8.261, 9.328, 16.24], [3.316, 3.864, 14.406], [0.662, -0.157, 14.914], [10.396, 2.001, 15.724], [7.806, 9.335, 17.981], [4.772, 8.077, 14.037], [9.208, 1.236, 17.441], [7.598, 9.619, 14.176], [2.396, 0.406, 14.954], [0.646, 3.571, 17.23], [9.216, 5.938, 13.554]]}, "run_times": ["melt and quench of 2 cells with the learned potential PET-MAD, 64 runs (164 atoms): 1,967 to 5,320 s each on 4 vCPUs (AMD EPYC, Intel Xeon).", "r²SCAN relaxation, 128 runs (164 atoms): 101 to 835 s each on 16 vCPUs (AMD EPYC, Intel Xeon).", "HSE06 single point, 4 runs (164 atoms): 487 to 615 s each on 16 vCPUs (AMD EPYC)."]}